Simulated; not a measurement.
{"formula": "RbTl2Sn2Cl7", "space_group": "Imm2", "property": "spin–orbit splittings at the band edges", "method": {"name": "r²SCAN with spin–orbit coupling", "program": "dft", "known_error": "In our tests on 11 semiconductors with no atom heavier than tellurium, r²SCAN's split-off energies were typically 5% under the measured ones (in Carrier and Wei, arXiv:cond-mat/0403409), while its gaps are usually too narrow, and its spin splittings have had only one test against measurement (Sakano et al., arXiv:1205.3005)."}, "notes": ["The bands, and so the gap, were made self-consistent with spin–orbit coupling, with no atom moved.", "Coordinates of k are in the reciprocal axes of the conventional cell.", "The remaining notes are on the crystal's structure and ground state.", "Without spin–orbit coupling, the gap in r²SCAN+rVV10 of a halide of Tl or Pb is typically about 10% too narrow.", "With spin–orbit coupling a gap in r²SCAN+rVV10 is usually too narrow, so it needn't be nearer the real one than the gap without."], "structure": {"cell": {"a": 5.5, "b": 23.607, "c": 6.16}, "sites": [["Rb", "2a", 0, 0, 0], ["Tl", "4d", 0, 0.2886, 0.4253], ["Sn", "4d", 0, 0.3906, 0.0239], ["Cl", "2b", 0, 0.5, 0.139], ["Cl", "4d", 0, 0.1029, 0.5246], ["Cl", "4d", 0, 0.268, 0.9018], ["Cl", "4d", 0, 0.4159, 0.6275]], "relaxed_in": "r²SCAN+rVV10", "starting_structure": "a calculated one from the Alexandria database"}, "values": {"r²SCAN_gap_without_the_coupling_eV": 2.5, "r²SCAN_gap_with_the_coupling_eV": 2.31, "valence_top_at": "zone-boundary point k = (0.5, 0.5, 0.5)", "conduction_bottom_at": "near k = (0.38, 0.46, 0.5)", "valence_spin_splitting_meV": 32, "conduction_spin_splitting_meV": 67}, "ground_state": {"method": "r²SCAN+rVV10", "program": "dft", "energy_above_hull_meV_per_atom": 73, "magnetic_order": "none"}, "notes_on_the_results": {"notes": ["Without the coupling, neither edge is a threefold level that lies clear of the other bands, so no split-off energy is given.", "Spins at the valence edge: the band's two branches lie 32 meV apart, with their spins along [0 0 1]. The edge is a valley away from the k-points at which time reversal makes them meet, so it has no linear coefficient. Of such points the band comes nearest to the edge at the zone-boundary point k = (0.5, 0, 0.5), 16 meV lower, near which its branches part by 2αk, with α of 0.25 eV Å roughly along [3 0 1], 0.19 along [0 1 0], and next to nothing at right angles to both.", "Spins at the conduction edge: the band's two branches lie 67 meV apart. The edge lies 0.188 Å⁻¹ from the zone-boundary point k = (0.5, 0, 0.5), where time reversal makes them meet, and 101 meV lower than the band there. That is more than the splitting, so the edge has been moved by something else, and no linear coefficient describes it. Close to that point the band's branches part by 2αk, with α of 1.20 eV Å along [1 0 0], 0.61 along [0 1 0], and next to nothing at right angles to both, which doesn't count as the edge's."]}, "run_times": {"this_property": ["r²SCAN single point, 2 runs (12 atoms): 15 s (25 k-points) and 34 s (100 k-points) on 4 vCPUs (Intel Xeon).", "r²SCAN single point with band energies (12 atoms, 25 k-points, bands at 50 k-points): 14 s on 16 vCPUs (Intel Xeon).", "r²SCAN single point with band energies (12 atoms, 25 k-points, bands at 26 k-points): 33 s on 4 vCPUs (Intel Xeon).", "r²SCAN+SOC single point with band energies (12 atoms, 25 k-points, with a search for the band edges over many further k-points): 66 s on 16 vCPUs (Intel Xeon).", "Together these used 27 vCPU-minutes."]}}